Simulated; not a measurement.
{"property": "capture of carriers at a defect's level", "host": "wurtzite ZnO", "formula": "ZnO", "space_group": "P6_3mc", "defect": "Ag on a site of Zn", "symbol": "Ag_Zn", "level": "(+1/0)", "series": ["Capture at the levels of Ag_Zn in wurtzite ZnO", "Capture at the (+1/0) level of Ag_Zn in wurtzite ZnO, alone and with a neighbouring defect", "Capture at the (+1/0) level of defects on a site of Zn in wurtzite ZnO", "Capture at the (+1/0) level of Ag on a cation's site, in several hosts"], "method": "Every value is calculated by DFT, and not measured, in our plane-wave PAW DFT code. Each is under its method's name: the screened hybrid HSE06; DD-r²SCAN, which is r²SCAN with a share of 1/ε∞ = 0.229 of unscreened exact exchange; the middle-range hybrid HISS; or plain r²SCAN, whose gap is too narrow. The cell has 140 sites, on r²SCAN's lattice, with one mean-value k-point and smooth cutoffs centred on 510 eV (HSE06 and HISS) and 540 eV (DD-r²SCAN and r²SCAN). Each charge's start came from a search of many sites, shapes and spins in r²SCAN and HSE06, on an earlier build. HSE06 relaxed those starts. To find two states that a downhill path joins, one charge's structure is then given the other charge and relaxed. Each method relaxed both states at those spins, and followed each along the line through the minima, with closed shells kept unpolarised. Lower electronic states were searched for at both minima's structures, and not at the other points. The points take a looser SCF tolerance than the default, which moved a test's energy by under 0.2 meV. Where the carrier leaves its orbital on the defect, the difference of the two curves is extended as a straight line. Levels have Kumagai and Oba's correction (Phys. Rev. B 89, 195205), and count from that method's own band edges. The ions beyond the cell are added, as a second vibration that a point charge displaces, to the relaxation energies, Huang–Rhys factors, light, barriers and cross-sections. Cross-sections follow Alkauskas, Yan and Van de Walle (Phys. Rev. B 90, 075202), on each method's anharmonic curves. All take HSE06's electron–phonon coupling with the bands within 26 meV of the edge, uncorrected for the cell's charge, and a point charge's Sommerfeld factor at HSE06's harmonic mean mass. That analysis is by our own code. There is no spin–orbit coupling, dispersion term, vibrational entropy or narrowing of the gap by vibrations.", "lab_check": {"result": "This kind missed most of the marks that were set before it was compared with measurements. Only its levels passed. The figures are HSE06's, mostly for Si, Ge and GaN, and no gate oxide or silicon nitride was checked.", "levels": "Passed in HSE06 and DD-r²SCAN, and missed in the other two. 55 of 57 were found, and missed by 0.13 eV on average (10% of the gap), and by up to 0.67. DD-r²SCAN's missed by 0.13, HISS's by 0.18 and r²SCAN's by 0.28. Differences within a host missed by 0.14 eV, which is 90% of their mean size, though those over 0.2 eV had the right sign in 93% of pairs. The only three in oxides (Ga₂O₃ and ZnO) were all about 0.4 eV too shallow (34 to 71% of their depth). HSE06's gaps of GaN and AlN are 8% too narrow, and the other hybrids' 5 to 16% too wide. Oxides' gaps may be further off.", "relaxation_energies": "Missed. 20 were too large by 0.17 eV on average (53% of the measured mean), as an offset and not a factor, and the other hybrids' were larger still. In GaN about 0.07 eV of that comes from how the measured ones are defined. Changes within a host were good to 28%, and those over 0.1 eV had the right sign in 96% of pairs. Ten phonon energies were 37% too low, largely as they leave out the ions beyond the cell.", "light": "Missed. All 16 energies were too low, by 0.45 eV on average (17%; DD-r²SCAN's missed by 12% and HISS's by 11%) and by up to 1.3 in ZnO, though changes over 0.2 eV within a host all had the right sign. Ten widths in GaN were within 11% on average, but their order was unreliable.", "cross_sections": "Missed badly. 30 of 44 got a value. The 16 that release under three times their relaxation energy were off by a median factor of 10, and by up to 10⁵. The other 14 were off by a median factor of about 6,000, and by up to 10¹⁰ or more, nearly all too low, as were all 7 at attractive centres.", "barriers": "Missed. The cross-sections' own had a value for only 11, which missed by 0.02 eV on average, or as much as their size. Of the 16 classical barriers on the curves, 8 were under 0.1 eV, and the rest were 0.12 to 2.3 eV. So a high barrier or a small cross-section here doesn't show that the real capture is slow."}, "known_error": "A random sample, of 69 levels of 25 defects, was repeated in HSE06 in a cell about twice as large, at one k-point. In gaps over 2 eV the levels moved by 0.3% of the gap on average, the relaxation energies by 1.5% of their mean and the barriers by 5% of theirs. In narrower gaps those were 1.3%, 7% and 27%, the last mostly in a few cases. Cross-sections typically moved under twofold, but at worst by over 10⁵ (in Ge). By the later, fuller set of those repeats, about one in nine distances between the minima, and one in seven Huang–Rhys factors, moved by 10% or more. Searching 26 crossings in all coordinates changed their barriers by about 20% of their mean, and lowered 5 by over 0.1 eV. In a small cell, VASP's HSE06 repeated 172 sums of the two relaxation energies to 0.3% of their mean in the wider gaps, and to 0.5% in the narrower. In one more it ended in another electronic state, and was 55% higher. A barrier that rests on an extended curve is rough. Searching 61 defects again, with three times the random moves, found a lower state at 7 of their 183 stable charges (4%).", "definitions": "Q is the mass-weighted distance along the straight line from the higher charge's minimum (x = 0) to the lower's (x = 1). A charge's relaxation energy is its energy at the other's structure above its own minimum. Its phonon energy is from the cell's curvature along Q about that minimum, and its Huang–Rhys factor counts the phonons in its relaxation. A barrier on the curves is the least classical energy at which the two states meet, with the carrier at its band's edge. Tunnelling or a crossing off the line can make a real activation energy far lower, and a repulsive centre's field adds to it. Marcus's is (released − λ)²/4λ, for the mean relaxation energy λ, where the two are within twofold. A capture is inverted if it releases more than the final charge's relaxation energy. Light's energies are vertical ones, between the level and that band's edge. They're given where they lie in the gap and both charges keep the carrier on the defect, and don't show that it glows. A width is at half height, for a Gaussian. It takes one vibration along the line for all those in the cell, and so is narrower than they would give wherever soft and stiff ones both take part. A cross-section is for direct capture by many phonons alone, into one final structure, and is the coefficient over √(3kT/m), with the density-of-states mass. It leaves out capture through excited or hydrogen-like states, other vibrations, Auger capture and light, so a real one can be far larger. The carrier is taken to be in its band, though many oxides trap holes by themselves. A host's atom between the sites, with an empty site beside it, has sometimes just swung aside by about 1 Å, with its bonds whole. A small v is a vacancy.", "notes_with_values_in_HSE06_unless_they_name_another_method": ["Some of these results are doubtful; see the notes after them."], "band_gap_eV": {"HSE06": 2.54, "DD-r²SCAN": 3.35, "HISS": 3.46, "r²SCAN": 1.26}, "level_above_valence_band_eV": {"HSE06": 0.28, "DD-r²SCAN": 0.64, "HISS": 0.48, "r²SCAN": -0.08}, "distance_between_the_minima_u½Å": {"HSE06": 2.08, "DD-r²SCAN": 2.77, "HISS": 2.68, "r²SCAN": 4.44}, "longest_move_of_an_atom_Å": {"HSE06": 0.14, "DD-r²SCAN": 0.19, "HISS": 0.18, "r²SCAN": 0.33}, "part_of_each_relaxation_energy_from_ions_beyond_the_cell_eV": 0.21, "states": [{"charge": 1, "net_spin_μB": 2, "structure_in_HSE06": "One Ag lies on a 4-fold site of Zn, with 4 O at 2.08 to 2.13 Å.", "relaxation_energy_eV": {"HSE06": 0.5, "DD-r²SCAN": 0.54, "HISS": 0.62}, "phonon_energy_meV": {"HSE06": 25, "DD-r²SCAN": 20, "HISS": 23}, "Huang_Rhys_factor": {"HSE06": 14.0, "DD-r²SCAN": 19.0, "HISS": 21.0}}, {"charge": 0, "net_spin_μB": 1, "structure_in_HSE06": "One Ag lies 0.32 Å from a 4-fold site of Zn, with 4 O at 2.08 to 2.31 Å.", "relaxation_energy_eV": {"HSE06": 0.59, "DD-r²SCAN": 0.65, "HISS": 0.72, "r²SCAN": 0.27}, "phonon_energy_meV": {"HSE06": 27, "DD-r²SCAN": 23, "HISS": 25}, "Huang_Rhys_factor": {"HSE06": 17.0, "DD-r²SCAN": 22.0, "HISS": 23.0}}], "electron_capture": {"reaction": "Ag_Zn(+1) + e⁻ → Ag_Zn(0)", "centre": "attractive", "energy_released_eV": {"HSE06": 2.26, "DD-r²SCAN": 2.71, "HISS": 2.98, "r²SCAN": 1.34}, "barrier_rests_on_an_extended_curve_in": "HSE06, DD-r²SCAN and HISS", "Marcus's_barrier_eV": {"HSE06": 1.35, "DD-r²SCAN": 1.86, "HISS": 2.0}, "emitted_light_eV": {"HSE06": 1.67, "DD-r²SCAN": 2.05, "HISS": 2.26, "r²SCAN": 1.07}, "its_width_at_0_K_eV": {"HSE06": 0.38, "DD-r²SCAN": 0.35, "HISS": 0.37}, "absorbed_light_that_frees_the_carrier_eV": {"DD-r²SCAN": 3.25}, "doubts_on_the_cross_section": "In HSE06 the capture releases over three times its relaxation energy, where one vibration gives far too little, and other routes usually take over. An attractive centre often captures much faster through its hydrogen-like states.", "direct_multiphonon_cross_section_at_300_K_cm²": {"HSE06": "under 1e-24"}, "in_HSE06": {"coupling_eV_per_u½Å": 0.008, "coupling_taken_at": "Ag_Zn(0)", "Sommerfeld_factor_at_300_K": 8.9}}, "hole_capture": {"reaction": "Ag_Zn(0) + h⁺ → Ag_Zn(+1)", "centre": "neutral", "energy_released_eV": {"HSE06": 0.28, "DD-r²SCAN": 0.64, "HISS": 0.48, "r²SCAN": -0.08}, "barrier_rests_on_an_extended_curve_in": "DD-r²SCAN", "barrier_on_the_curves_eV": {"HSE06": 0.03, "DD-r²SCAN": 0.01, "HISS": 0.01}, "Marcus's_barrier_eV": {"HSE06": 0.03, "DD-r²SCAN": 0.0, "HISS": 0.01}, "emitted_light_eV": {"DD-r²SCAN": 0.1}, "absorbed_light_that_frees_the_carrier_eV": {"HSE06": 0.88, "DD-r²SCAN": 1.3, "HISS": 1.2, "r²SCAN": 0.19}, "direct_multiphonon_cross_section_at_300_K_cm²": {"HSE06": 5.6e-15}, "in_HSE06": {"coupling_eV_per_u½Å": 0.03, "coupling_taken_at": "Ag_Zn(+1)", "Sommerfeld_factor_at_300_K": 1.0, "coefficient_at_300_K_cm³_per_s": 5e-08, "cross_section_cm²": {"150 K": 7.5e-15, "450 K": 4.7e-15}, "its_activation_energy_near_300_K_eV": -0.01}}, "agreement_between_methods": {"the_level_lies": {"in the gap's lower half": "HSE06, DD-r²SCAN and HISS", "outside the gap": "r²SCAN"}, "the_lower_barrier_on_the_curves_is": {"the hole's": "HSE06, DD-r²SCAN and HISS"}, "the_electron's_capture_is": {"inverted": "HSE06, DD-r²SCAN and HISS"}, "the_hole's_capture_is": {"not inverted": "HSE06 and HISS", "inverted": "DD-r²SCAN"}, "range_of_λ_among_the_hybrids_as_percent_of_its_mean": 20}, "atoms_in_HSE06": {"orbital_that_takes_the_carrier": "By Löwdin's projections at x = 0.5 and one k-point, which can make like atoms differ, it has 34% on O4 (mostly p), 23% on Ag1 (mostly d) and 18% on O3 (mostly p), and 3% on the half of the atoms that is furthest from the defect.", "bonds_and_near_distances_that_change_most_Å_from_+1_to_0": ["O4–Ag1 2.128 → 2.307", "O3–O4 3.27 → 3.40", "O4–Zn1 2.029 → 1.937", "O3–Ag1 2.127 → 2.206", "Zn3–O4 2.012 → 1.935", "Zn4–O4 2.007 → 1.934", "Zn2–O3 2.023 → 1.960"], "columns": "atom | place at x = 0, in Å from the defect's middle | move to x = 1, in Å | moments at x = 0 and 1, in μB | Bader charges likewise", "nearest_atoms": ["Ag1 | 0.00 0.00 0.00 | -0.11 -0.07 -0.02 | 0.61 0.45 | 1.03 0.92", "O1 | 0.21 -2.01 -0.52 | 0.01 -0.06 -0.01 | 0.20 0.14 | -1.17 -1.20", "O2 | -1.65 1.17 -0.53 | -0.03 0.03 0.00 | 0.17 0.14 | -1.20 -1.21", "O3 | 0.12 0.06 2.12 | -0.04 -0.02 0.05 | 0.39 0.15 | -1.06 -1.21", "O4 | 1.79 1.02 -0.52 | 0.04 0.03 -0.04 | 0.39 0.03 | -1.06 -1.28", "Zn1 | 1.75 1.00 -2.54 | 0.02 0.01 0.05 | 0.01 0.00 | 1.31 1.30", "Zn2 | -1.54 1.04 2.74 | 0.02 -0.02 0.00 | 0.01 0.00 | 1.32 1.31", "Zn3 | 1.73 2.92 0.14 | 0.01 -0.06 -0.02 | 0.01 0.00 | 1.32 1.31", "Zn4 | 3.41 0.02 0.14 | -0.06 0.04 -0.02 | 0.01 0.00 | 1.32 1.31", "Zn5 | 1.78 1.02 2.74 | -0.06 -0.03 -0.04 | 0.01 0.01 | 1.32 1.31"]}, "curves_in_HSE06": {"columns": "x | Q in u½Å | the cell's energy in eV above its own minimum, of Ag_Zn(+1) | of Ag_Zn(0). Brackets mark a point that the curve leaves out, as one charge's electrons are changing their state there or before it, and a dash one that wasn't obtained.", "points": ["-2.42 | -5.02 | 2.658 | –", "-1.87 | -3.88 | 1.440 | –", "-1.29 | -2.68 | 0.630 | –", "-0.67 | -1.38 | 0.156 | (0.916)", "0.00 | 0.00 | 0.000 | 0.385", "0.25 | 0.52 | 0.020 | 0.216", "0.50 | 1.04 | 0.078 | 0.096", "0.75 | 1.56 | 0.170 | 0.024", "1.00 | 2.08 | 0.290 | 0.000", "1.61 | 3.34 | (0.588) | 0.140", "2.25 | 4.68 | – | 0.605", "2.90 | 6.01 | – | 1.409", "3.56 | 7.38 | – | 2.612"]}, "host_crystal": {"primitive_cell_Å": ["3.2354 0.0000 0.0000", "-1.6177 2.8020 0.0000", "0.0000 0.0000 5.2115"], "supercell_matrix": [[2, 4, -1], [1, -3, -1], [-4, -3, -1]], "nearest_image_Å": 12.4, "means_over_directions_in_r²SCAN": {"optical_permittivity": 4.36, "static_permittivity": 9.08, "mean_longitudinal_optical_phonon_meV": 70}, "masses_of_one_band_and_valley_in_HSE06": {"electron": {"density_of_states": 0.25, "harmonic_mean": 0.25}, "hole": {"density_of_states": 1.7, "harmonic_mean": 0.7}}}, "notes_on_the_results": {"notes_with_values_in_HSE06_unless_they_name_another_method": ["In DD-r²SCAN and HISS an atom ended over 0.25 Å from its start, so the values are for another structure than HSE06's.", "In r²SCAN the level lies outside the gap, so one of the two charges would give up its carrier to a band.", "In r²SCAN the two states didn't keep one localised orbital and their own minima along the line, so there are no curves."]}, "run_times": ["HSE06 relaxation and search for lower electronic states in our DFT code, 2 runs (140 atoms): 28 to 31 s each on one H200.", "HSE06 relaxation and search for lower electronic states in our DFT code (140 atoms): 37 s on one H100.", "HSE06 in our DFT code: both charges' relaxations, the points of both curves, and the searches for lower electronic states (140 atoms): 205 s on one H100.", "HSE06 relaxation of the perfect supercell, and band edges in the primitive cell, in our DFT code (140 atoms): 13 s on one H200.", "HSE06 electron–phonon couplings with the band edges in our DFT code (140 atoms): 146 s on one H100.", "DD-r²SCAN in our DFT code: both charges' relaxations, the points of both curves, and the searches for lower electronic states (140 atoms): 311 s on one H100.", "DD-r²SCAN relaxation of the perfect supercell, and band edges in the primitive cell, in our DFT code (140 atoms): 17 s on one H200.", "HISS in our DFT code: both charges' relaxations, the points of both curves, and the searches for lower electronic states (140 atoms): 289 s on one H100.", "HISS relaxation of the perfect supercell, and band edges in the primitive cell, in our DFT code (140 atoms): 26 s on one H200.", "r²SCAN in our DFT code: both charges' relaxations, the points of both curves, and the searches for lower electronic states (140 atoms): 1,503 s on 32 vCPUs (AMD EPYC).", "r²SCAN relaxation of the perfect supercell, and band edges in the primitive cell, in our DFT code (140 atoms): 12 s on 32 vCPUs (AMD EPYC)."]}